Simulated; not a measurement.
{"formula": "K2SeBr6", "space_group": "P4/mnc", "property": "point defect", "of": {"defect": "S on Br's site", "site": ["Br", "4e", 0, 0, 0.2403]}, "method": {"name": "DD-RSH-CAM supercell at one k-point, with the atoms held where r²SCAN+rVV10 left them after a search in PBEsol, and corrected for its size", "program": "VASP 6.6.1, with our DFT code for the band gap and the permittivities, our DFT code for the step to the valence-band top, and pydefect 0.10.1 for the correction", "known_error": "Four deep acceptors' levels were 0.4 to 1.2 eV deeper than measured. Any check of this hybrid's levels against measurement, here or in the notes, used r²SCAN's step from the supercell's highest filled level to the valence-band top. None was repeated with the hybrid's own step, which is used here. That step is calculated in our DFT code, and is taken to be the same in VASP."}, "notes": ["Charges from +1 to −1 were calculated, in a supercell of 54 atoms whose images lie 10.1 Å apart. There, at one mean-value k-point, away from Γ, VASP relaxed 13 defect structures with PBEsol, and then, with r²SCAN+rVV10, the best at each charge that the defect held. A relaxation stops, often at its first step in the second functional, once it is predicted to gain under 4 meV more in the first or 8 meV in the second, and that gain is counted. One that runs out of steps may have up to 50 meV left. The size correction (after Kumagai and Oba) uses a static permittivity of 7.9 to 10.6 by axis. Of two sites it is on the one that is lowest at a charge of −1, by 0.02 eV in PBEsol. Its other charges were started only there, and on another site its levels may differ.", "Only the nearest neighbours are listed, so longer bonds may be left out.", "The remaining notes are on the crystal's structure and ground state.", "The gap of a halide in r²SCAN+rVV10 is typically 25 to 35% too narrow, by our tests."], "caution": "Some of these results are doubtful; see the notes after them.", "values": {"host_band_gap_eV": 3.21, "stable_charges": [1, -1], "transition_levels": [{"charges": "+1/-1", "above_valence_band_eV": 1.39, "below_conduction_band_eV": 1.82}]}, "structure": {"cell": {"a": 7.163, "c": 10.763}, "sites": [["K", "4d", 0, 0.5, 0.25], ["Se", "2a", 0, 0, 0], ["Br", "4e", 0, 0, 0.2403], ["Br", "8h", 0.2053, 0.2957, 0]], "relaxed_in": "r²SCAN+rVV10", "starting_structure": "a calculated one from the Materials Cloud three-dimensional crystals database, as copied in the data set Massive Atomic Diversity"}, "ground_state": {"method": "r²SCAN+rVV10", "program": "our DFT code", "energy_above_hull_meV_per_atom": 0, "magnetic_order": "none"}, "notes_on_the_results": {"notes": ["VASP then ran DD-RSH-CAM on four of the defect's structures and on the perfect cell, with the atoms held. Those are the states that were stable in r²SCAN or might become so, and the hybrid hasn't tested any other charge. The valence-band top is the perfect cell's highest level, moved by DD-RSH-CAM's own step from its k-point to the true top, and the gap of 3.2 eV is DD-RSH-CAM's by our DFT code. The step from the perfect cell's highest filled level to the valence-band top is 0.19 eV, by two DD-RSH-CAM runs in our DFT code on r²SCAN+rVV10's structures: the perfect supercell at its one k-point, and the crystal's own cell on a k-mesh. Having only one k-point shifts that level, usually downwards through the exact exchange, and counting the step from it cancels that error. DD-RSH-CAM's share of exact exchange falls from 100% at short range to 22% at long range, which is the inverse of the crystal's electronic permittivity, and is half way between at 0.4 Å.", "As the Fermi level rises through the gap, the defect's charge goes from +1 to −1. (+1/−1) lies 1.39 eV above the valence-band top and 1.82 eV below the conduction-band bottom. It takes more than one electron at once (negative U), and there the charge 0 lies 0.13 eV higher.", "Counting from the valence-band top, the study from r²SCAN+rVV10's energies, in HSE06's gap of 2.5 eV, has (+1/0) unsettled at 0.43 eV; (0/−1) at 1.15 eV. That puts (0/−1) 1.32 eV below HSE06's conduction-band bottom. That study's energy at a charge of 0 isn't plain r²SCAN's, whose self-interaction tends to spread a carrier. The trapped hole's energy is taken from its orbital, as calculated in the same structure without that carrier.", "At a charge of −1, it has 1 Se at 2.12 Å and 4 K at 3.44 to 3.48 Å, where Br had 1 Se at 2.59 Å and 4 K at 3.58 Å. At a charge of +1, it has 1 Br at 2.23 Å, 1 Se at 2.42 Å and 2 K at 3.35 to 3.52 Å, where Br had 1 Se at 2.59 Å and 4 K at 3.58 Å (of which 2 K are now 4.29 to 4.65 Å away), and lies 0.9 Å off the site, and one Br atom has moved 1.0 Å off its site.", "At a charge of +1, DD-RSH-CAM leaves a force of 1.0 eV/Å, net of any in the perfect cell, on an atom, so that state might gain up to some tenths of an eV by relaxing. With self-interaction taken out, the study in r²SCAN traps a hole 1.15 eV from the valence-band top, at a charge of 0. Methods can differ by half an eV or more on such a carrier, even on one structure.", "At a charge of +1 and 0 at least one starting structure didn't settle, or rearranged the whole cell, and is left out.", "Another form of this crystal is 2 meV per atom lower, so this one may be unstable to a distortion that this supercell can't hold."]}, "run_times": {"this_property": ["Our DFT code, r²SCAN DFPT permittivity and Born charges with their ground state (18 atoms, 36 k-points, further k-points of its own for the field's response): 22 s on 16 vCPUs (AMD EPYC).", "Our DFT code, RPA@r²SCAN dielectric matrix at one q-point with its ground state (18 atoms, 2 k-points, 2,304 empty bands, 100 eV screening cutoff): 3.1 min on 16 vCPUs (Intel Xeon).", "Our DFT code, DD-RSH-CAM single point (18 atoms, 32 k-points): 93 s on 32 vCPUs (Intel Xeon).", "Our DFT code, r²SCAN single point, 2 runs (18 atoms): 12 s (36 k-points) and 15 s (72 k-points) on 4 vCPUs (AMD EPYC).", "Our DFT code, r²SCAN single point with band energies (18 atoms, 36 k-points, bands at 30 k-points): 11 s on 16 vCPUs (AMD EPYC).", "Our DFT code, r²SCAN single point with band energies (18 atoms, 36 k-points, bands at 13 k-points): 17 s on 4 vCPUs (AMD EPYC).", "Our DFT code, HSE06 single point (18 atoms, 32 k-points): 50 s on 32 vCPUs (Intel Xeon).", "Our DFT code, r²SCAN single point with band energies (18 atoms, 32 k-points, bands at 4 k-points): 13 s on 4 vCPUs (Intel Xeon).", "Our DFT code, r²SCAN DFPT Γ-point phonons, permittivity and Born charges with their ground state (18 atoms, 36 k-points, further k-points of its own for the field's response): 88 s on 16 vCPUs (Intel Xeon).", "pydefect, finite-size charge corrections, 23 runs: 2 to 4 s each on 4 vCPUs (AMD EPYC), summing to 58 s.", "Our DFT code, DD-RSH-CAM single point of the perfect supercell for the step to the valence-band top (54 atoms, 1 k-point): 31 s on 16 vCPUs (Intel Xeon).", "Our DFT code, DD-RSH-CAM single point with band edges for the step to the valence-band top (18 atoms, 48 k-points): 41 s on 16 vCPUs (Intel Xeon).", "Its runs, timed or not, include those on the perfect crystal, and the semilocal search for the defect's structures."]}}